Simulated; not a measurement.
{"formula": "C12H10Cl2N2", "space_group": "P2_1/c", "property": "spin–orbit splittings at the band edges", "method": {"name": "r²SCAN with spin–orbit coupling", "program": "dft", "known_error": "In our tests on 11 semiconductors with no atom heavier than tellurium, r²SCAN's split-off energies were typically 5% under the measured ones (in Carrier and Wei, arXiv:cond-mat/0403409), while its gaps are usually too narrow, and its spin splittings have had only one test against measurement (Sakano et al., arXiv:1205.3005)."}, "notes": ["The bands, and so the gap, were made self-consistent with spin–orbit coupling, with no atom moved.", "The crystal has an inversion, which with time reversal keeps every level twofold, so no band's spins are split.", "Coordinates of k are in the reciprocal axes of the conventional cell.", "The remaining notes are on the crystal's structure and ground state.", "In a crystal of molecules, the gap in r²SCAN+rVV10 was typically 35 to 45% narrower than by G₀W₀ in our tests."], "structure": {"cell": {"a": 11.689, "b": 4.246, "c": 10.745, "beta": 92.98}, "sites": [["C", "4e", 0.0546, 0.0189, 0.4688], ["C", "4e", 0.0604, 0.2094, 0.3634], ["C", "4e", 0.1636, 0.2344, 0.3063], ["C", "4e", 0.2445, 0.6142, 0.962], ["C", "4e", 0.2576, 0.068, 0.3558], ["C", "4e", 0.3421, 0.7001, 0.5191], ["H", "4e", 0.0156, 0.6671, 0.6713], ["H", "4e", 0.1708, 0.118, 0.7245], ["H", "4e", 0.312, 0.4889, 0.5641], ["H", "4e", 0.3399, 0.0789, 0.314], ["H", "4e", 0.4061, 0.6444, 0.4525], ["N", "4e", 0.1456, 0.6375, 0.0179], ["Cl", "4e", 0.418, 0.5768, 0.1428]], "relaxed_in": "r²SCAN+rVV10", "starting_structure": "a measured one from the Crystallography Open Database"}, "values": {"r²SCAN_gap_without_the_coupling_eV": 3.31, "r²SCAN_gap_with_the_coupling_eV": 3.31, "valence_top_at": "zone-boundary point k = (0.5, 0, 0)", "conduction_bottom_at": "near k = (0.17, 0, 0)", "valence_spin_splitting_meV": 0, "valence_spin_splitting_coefficient_α_eV_Å": 0, "conduction_spin_splitting_meV": 0, "conduction_spin_splitting_coefficient_α_eV_Å": 0}, "ground_state": {"method": "r²SCAN+rVV10", "program": "dft", "energy_above_hull_meV_per_atom": 293, "magnetic_order": "none"}, "notes_on_the_results": {"notes": ["Without the coupling, the valence edge at the zone-boundary point k = (0.5, 0, 0) has three levels within 239 meV. With it, the second pair of levels there lies 85 meV lower than the first, and the third 239 meV lower. The closest fit to one threefold level has a split-off energy of under 1 meV. That doesn't count as a value, since unrelated levels can fit so small an energy by chance.", "Without the coupling, the conduction edge isn't a threefold level that lies clear of the other bands, so it gets no split-off energy."]}, "run_times": {"this_property": ["r²SCAN single point, 2 runs (52 atoms): 6 s (20 k-points) and 12 s (84 k-points) on 16 vCPUs (Intel Xeon).", "r²SCAN single point with band energies, 3 runs (52 atoms, 20 k-points): from 10 s (bands at 10 k-points) to 15 s (bands at 21 k-points) on 16 vCPUs (Intel Xeon), summing to 39 s.", "r²SCAN+SOC single point with band energies (52 atoms, 20 k-points, with a search for the band edges over many further k-points): 27 s on 16 vCPUs (Intel Xeon).", "Together these used 22 vCPU-minutes."]}}